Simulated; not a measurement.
{"formula": "RbLuZnS3", "space_group": "Cmcm", "property": "effective masses", "method": {"name": "r²SCAN+rVV10 without spin–orbit coupling or phonons, as the bare bands' conductivity masses, averaged over each edge's carriers at 300 K", "program": "The DFT code and BoltzTraP2 26.3.1", "known_error": "In our tests against HSE06 with spin–orbit coupling, r²SCAN's mean masses were 8% off for the electrons of 12 semiconductors and 13% off for the holes of nine, which were mostly too light."}, "notes": ["A carrier's mass is the harmonic mean over directions.", "The distance to the next band is the least at one k-point, among the states within 0.1 eV of the edge.", "Coordinates of k are in the reciprocal axes of the conventional cell.", "The remaining notes are on the crystal's structure and ground state.", "The gap in r²SCAN+rVV10 is typically 20 to 30% too narrow, by our tests."], "structure": {"cell": {"a": 3.905, "b": 14.523, "c": 10.3}, "sites": [["Rb", "4c", 0, 0.2591, 0.25], ["Lu", "4a", 0, 0, 0], ["Zn", "4c", 0, 0.5407, 0.25], ["S", "4c", 0, 0.9443, 0.25], ["S", "8f", 0, 0.3799, 0.5578]], "relaxed_in": "r²SCAN+rVV10", "starting_structure": "a calculated one from the Open Quantum Materials Database"}, "values": {"electron_mass_mₑ": 0.59, "electron_masses_by_direction_mₑ": {"along a": 0.28, "along c": 1.3, "along b": 1.4}, "electron_density_of_states_mass_mₑ": 0.77, "effective_density_of_conduction_states_at_300_K_per_cm3": 1.7e+19, "conduction_bottom_at": "zone-boundary point k = (0, 1, 0)", "distance_to_the_next_conduction_band_eV": 0.34, "hole_mass_mₑ": 0.79, "hole_masses_by_direction_mₑ": {"along a": 0.32, "along c": 2.3, "along b": 4.9}, "hole_density_of_states_mass_mₑ": 1.4, "effective_density_of_valence_states_at_300_K_per_cm3": 4e+19, "valence_top_at": "Γ", "distance_to_the_next_valence_band_eV": 0.06}, "ground_state": {"method": "r²SCAN+rVV10", "program": "dft", "energy_above_hull_meV_per_atom": 2, "magnetic_order": "none"}, "run_times": {"this_property": ["r²SCAN+rVV10 single point with band energies, 6 runs (12 atoms, 48 k-points): from 5 s (bands at 48 k-points) to 15 s (bands at 250 k-points) on 16 vCPUs (AMD EPYC), summing to 67 s.", "BoltzTraP2, band interpolation and Boltzmann transport (12 atoms, 6 bands, 679 irreducible k-points): 21 s on 4 vCPUs (AMD EPYC).", "Together these used 19 vCPU-minutes."]}}